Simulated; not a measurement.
{"formula": "Tl2Zr3OF12", "space_group": "R-3m", "property": "Bader charges", "method": {"name": "r²SCAN, with Bader's analysis of the density", "program": "our DFT code", "known_error": "In our tests on over 100 crystals, our DFT code's and VASP's mean charges of an element differed by 0.01 e in the median, and by about 0.3 e at most, in perchlorates, where our DFT code's match a calculation with all the electrons."}, "notes": ["A Bader charge is not an oxidation state: in a salt it's usually smaller, and in an alloy it also counts how the atoms share the space.", "Our own script averages the atoms' charges, and gives any maximum of the density on a bond between two like atoms of a non-metal or metalloid to those atoms.", "The values leave out spin–orbit coupling.", "The remaining notes are on the crystal's structure and ground state.", "The gap of a halide in r²SCAN is typically 25 to 35% too narrow, by our tests."], "values": {"mean_charges_e": {"Tl": 0.93, "Zr": 2.87, "O": -1.27, "F": -0.77}, "mean_basin_volumes_Å3": {"Tl": 29.2, "Zr": 9.4, "O": 12.9, "F": 13.2}}, "structure": {"cell": {"a": 7.742, "c": 29.855}, "sites": [["Tl", "3a", 0, 0, 0], ["Tl", "3b", 0, 0, 0.5], ["Tl", "6c", 0, 0, 0.1387], ["Zr", "18h", 0.1511, 0.8489, 0.2729], ["O", "6c", 0, 0, 0.2878], ["F", "18f", 0.3517, 0, 0], ["F", "18h", 0.1118, 0.8882, 0.5947], ["F", "18h", 0.1435, 0.8565, 0.2062], ["F", "18h", 0.1645, 0.8355, 0.9254]], "relaxed_in": "r²SCAN", "starting_structure": "a measured one from the Crystallography Open Database"}, "ground_state": {"method": "r²SCAN", "program": "our DFT code", "energy_above_hull_meV_per_atom": 0, "magnetic_order": "none"}, "run_times": {"this_property": ["Our DFT code, r²SCAN single point with Bader charges (36 atoms, 108 k-points): 16 s on 16 vCPUs (AMD EPYC)."]}}